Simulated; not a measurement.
{"formula": "ZnNi(CN)4", "space_group": "P4_2/mcm", "property": "elastic stiffness", "method": {"name": "r²SCAN, from the stresses under strains of about 1% with the atoms relaxed, at 0 K", "program": "dft", "known_error": "In our tests of r²SCAN on semiconductors and insulators without moments, the bulk modulus was typically 6% from the measured one (167 crystals), and the shear modulus 4%, mostly too high (57)."}, "notes": ["The constants are the independent ones, in Voigt's notation, with x along a and y in the plane of a and b.", "The remaining notes are on the crystal's structure and ground state.", "The gap in r²SCAN is typically 20 to 30% too narrow, by our tests."], "values": {"bulk_modulus_GPa": null, "shear_modulus_GPa": null, "young_modulus_GPa": null, "poisson_ratio": null, "elastically_stable": null, "elastic_constants_GPa": {"C11": 49.9, "C12": 49.6, "C13": 68.4, "C33": 119, "C44": -0.1, "C66": 11.2}, "density_g_per_cm3": 2.13}, "structure": {"cell": {"a": 5.231, "c": 12.982}, "sites": [["Zn", "2b", 0, 0, 0.25], ["Ni", "2c", 0.5, 0.5, 0], ["C", "8o", 0.3242, 0.3242, 0.0989], ["N", "8o", 0.2108, 0.2108, 0.1603]], "relaxed_in": "r²SCAN", "starting_structure": "a calculated one from the Open Quantum Materials Database"}, "ground_state": {"method": "r²SCAN", "program": "dft", "energy_above_hull_meV_per_atom": 239, "magnetic_order": "none"}, "notes_on_the_results": {"notes": ["No moduli are given, since the strain ε₄ costs too little to tell whether the crystal is mechanically stable."]}, "run_times": {"this_property": ["r²SCAN relaxation in a fixed cell for the elastic constants, 5 runs (20 atoms, 64 k-points): from 8 s (2 steps) to 20 s (4 steps) on 16 vCPUs (AMD EPYC), summing to 72 s."]}}